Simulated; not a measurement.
{"formula": "Cu3AsO4", "space_group": "I-42m", "property": "Bader charges", "method": {"name": "r²SCAN, with Bader's analysis of the density", "program": "our DFT code", "known_error": "In our tests on over 100 crystals, our DFT code's and VASP's mean charges of an element differed by 0.01 e in the median, and by about 0.3 e at most, in perchlorates, where our DFT code's match a calculation with all the electrons."}, "notes": ["A Bader charge is not an oxidation state: in a salt it's usually smaller, and in an alloy it also counts how the atoms share the space.", "Our own script averages the atoms' charges, and gives any maximum of the density on a bond between two like atoms of a non-metal or metalloid to those atoms.", "Electrons between the atoms, as in an electride, count as an atom's unless the density has a maximum there.", "The remaining notes are on the crystal's structure and ground state.", "r²SCAN binds monovalent Cu in oxides too weakly against divalent Cu and the metal, by about 0.1 eV for each Cu atom in our test against measurement. So it makes Cu₂O unstable against CuO and Cu, though the real one is stable.", "r²SCAN puts Cu's and Ag's filled d levels too high, so such a compound's gap is typically 0.8 to 1.5 eV too narrow, and can close."], "structure": {"cell": {"a": 4.576, "c": 9.147}, "sites": [["Cu", "2a", 0, 0, 0], ["Cu", "4d", 0, 0.5, 0.25], ["As", "2b", 0, 0, 0.5], ["O", "8i", 0.2169, 0.2169, 0.3911]], "relaxed_in": "r²SCAN", "starting_structure": "a calculated one from the Open Quantum Materials Database"}, "values": {"mean_charges_e": {"Cu": 0.74, "As": 2.65, "O": -1.22}, "mean_basin_volumes_Å3": {"Cu": 13.0, "As": 8.1, "O": 12.2}}, "ground_state": {"method": "r²SCAN", "program": "our DFT code", "energy_above_hull_meV_per_atom": 157, "magnetic_order": "none"}, "run_times": {"this_property": ["Our DFT code, r²SCAN single point with Bader charges (8 atoms, 972 k-points): 21 s on 4 vCPUs (AMD EPYC)."]}}